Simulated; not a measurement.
{"formula": "IrCuZn2", "space_group": "I4/mmm", "property": "Mössbauer parameters", "of": {"nucleus": "193Ir"}, "method": {"name": "r²SCAN", "program": "dft", "known_error": "These runs use's own PAW data, which differ from the ground state's."}, "notes": ["Spin–orbit coupling is left out, which can move the gradients at and beside Ir. In our tests it moved some heavy elements' by next to nothing, and Bi's in Bi₂Se₃ by over half."], "structure": {"cell": {"a": 3.884, "c": 6.941}, "sites": [["Ir", "2a", 0, 0, 0], ["Cu", "2b", 0, 0, 0.5], ["Zn", "4d", 0, 0.5, 0.25]], "relaxed_in": "r²SCAN", "starting_structure": "a calculated one from the Alexandria database"}, "values": {"sites": {"Ir": {"isomer_shift_mm_per_s": -0.4, "quadrupole_splitting_mm_per_s": 1.73, "Vzz_1e21_V_per_m2": 11.2, "asymmetry": 0, "Vzz_axis": "along c"}}}, "ground_state": {"method": "r²SCAN", "program": "dft", "energy_above_hull_meV_per_atom": 22, "magnetic_order": "none"}, "notes_on_the_results": {"notes": ["The parameters are for atoms at rest. Velocities are for the γ ray of 73 keV. The splitting has the sign of eQVzz, for the ground level's tabulated quadrupole moment Q of +751 mb (Stone, IAEA, INDC(NDS)-0833, 2021).", "By Löwdin's projections in the DFT code, Ir's d orbitals hold 8.65 electrons, and dxy + dx²−y² − (dxz + dyz)/2 − dz² is +0.01, with z along the axis of Vzz. These counts move charge from anions to cations, so they compare only between sites with like neighbours, and to about 0.03 electron. A positive imbalance makes Vzz more positive, but uneven p orbitals, which aren't counted, often outweigh it.", "The isomer shift is against Ir metal, from the density at the nucleus by a straight line that is fitted to the measured shifts of 7 sites. So few sites make the known error itself unsure, and five of them are complex ions, which we calculated in salts of our own choice.", "The remaining notes are on the crystal's structure and ground state.", "The crystal lies 22 meV per atom above another structure of this formula, one from Alexandria in space group P4/mmm."]}, "run_times": {"this_property": ["r²SCAN single point with electric field gradients (4 atoms, 21,296 k-points): 82 s on 4 vCPUs (Intel Xeon).", "r²SCAN single point with electric field gradients on a coarser k-mesh as a check (4 atoms, 7,776 k-points): 31 s on 4 vCPUs (Intel Xeon).", "r²SCAN single point (4 atoms, 4,000 k-points): 10 s on 4 vCPUs (AMD EPYC).", "Together these used 8.2 vCPU-minutes."]}}